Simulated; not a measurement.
{"formula": "Zr7Bi", "space_group": "Fm-3m", "property": "orbital make-up of the electronic states", "method": {"name": "r²SCAN, with Löwdin's projections of the states", "program": "our DFT code", "known_error": "In our tests on 61 crystals, our DFT code and VASP agreed within 0.05 eV on a centre and 1 point on a share nine times in ten, but another choice of orbitals often changes a share by 10 to 60% of itself, and typically moves a centre by 0.1 eV, or by 0.3 for an early metal's d and 0.7 for a metal's p."}, "notes": ["Our DFT code projects the states on free atoms' orbitals, made orthogonal by Löwdin's method, and our own script averages over energy, so counts and shares are approximate.", "A shell's centre is the mean energy of the middle 80% of its filled states, over all its element's atoms, and its marks are the means around their 10% and 90% points. Its count includes its share of the bonds, so a formally empty shell has one too.", "Energies are from the Fermi level, and states are counted down to −17 eV. A shell may have gaps between its marks, so its centre is a mean and needn't be a level. Weight in a distant band can pull a mark far out, and the centre too.", "Densities of states are of both spins, and are converged to about 5%, except beside narrow peaks and in dips. Those at the Fermi level are averaged over about 0.1 eV, so beside a steep edge they take in its tail.", "The rest of the states lies in shells that aren't named, such as most elements' outer s, or in no orbital, as between the atoms. Most metals' empty p shells aren't projected on, so their neighbours' counts and shares take in part of that weight.", "These states are calculated without spin–orbit coupling, which would split Bi 6p."], "values": {"filled_shells": {"Zr 4d": {"electrons_per_atom": 3.1, "centre_eV": -1.36, "lower_mark_eV": -3.1, "upper_mark_eV": -0.2}, "Bi 6s": {"electrons_per_atom": 1.6, "centre_eV": -11.71, "lower_mark_eV": -11.9, "upper_mark_eV": -10.5}, "Bi 6p": {"electrons_per_atom": 3.6, "centre_eV": -3.63, "lower_mark_eV": -4.9, "upper_mark_eV": -1.5}}, "states_at_the_fermi_level_per_eV_per_atom": 1.28, "mean_states_per_eV_per_atom_in_ranges_from_the_fermi_level": {"−1.5 to 0 eV": 1.2, "−0.3 to 0 eV": 1.27, "0 to 0.3 eV": 1.11, "0 to 1.5 eV": 0.98}, "shares_at_the_fermi_level_percent": {"Zr 4d": 86, "Bi 6p": 1, "the rest": 13}, "states_at_the_fermi_level_per_eV_per_atom_of_its_element": {"Zr 4d": 1.25, "Bi 6s": 0.029, "Bi 6p": 0.12}}, "structure": {"cell": {"a": 9.043}, "sites": [["Zr", "4a", 0, 0, 0], ["Zr", "24d", 0, 0.25, 0.25], ["Bi", "4b", 0.5, 0.5, 0.5]], "relaxed_in": "r²SCAN", "starting_structure": "a calculated one from the Alexandria database"}, "ground_state": {"method": "r²SCAN", "program": "our DFT code", "energy_above_hull_meV_per_atom": 59, "magnetic_order": "none"}, "notes_on_the_results": {"notes": ["Within 1.5 eV of the Fermi level the density of states, per eV and atom and averaged over about 0.1 eV, is highest (1.71) at −1.15 eV. It stays above half of that from −1.78 to −0.98 eV, which reaches beyond those 1.5 eV. Within 1.5 eV of the Fermi level it is lowest (0.65) at +0.85 eV."]}, "run_times": {"this_property": ["Our DFT code, r²SCAN single point with density of states (8 atoms, 7×7×7 k-mesh, 13×13×13 k-mesh for the density of states): 24 s on 4 vCPUs (AMD EPYC)."]}}